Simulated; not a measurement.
{"formula": "SrScTiPt2", "space_group": "I-4m2", "property": "magnetic moments under pressure", "method": {"name": "r²SCAN, from cells of slightly less and more volume with the shape and atoms relaxed, at 0 K", "program": "dft", "known_error": "In our tests of r²SCAN on three strongly magnetic metals, the net moment's fall with pressure was within 12% of the measured one in two of them, but three times too small in YFe₂, and in 29 crystals whose d ln m/d ln V was 1 or more, another meta-GGA found no magnetic order in half, and typically differed by a factor of two in the rest."}, "notes": ["The values leave out spin–orbit coupling."], "caution": "The crystal's structure or ground state is in some doubt; see the notes after the results.", "values": {"log_moment_slope_with_log_volume": 3.99, "hydrostatic_bulk_modulus_GPa": 95.2}, "structure": {"cell": {"a": 4.479, "c": 11.021}, "sites": [["Sr", "2a", 0, 0, 0], ["Sc", "2c", 0, 0.5, 0.25], ["Ti", "2d", 0, 0.5, 0.75], ["Pt", "4e", 0, 0, 0.3771]], "relaxed_in": "r²SCAN", "starting_structure": "a calculated one from the Alexandria database"}, "ground_state": {"method": "r²SCAN", "program": "dft", "energy_above_hull_meV_per_atom": 55, "magnetic_order": "antiferromagnetic", "kind_of_order_is_decided_in_this_method": false}, "notes_on_the_results": {"notes": ["With 2% less and more volume (steps of 0.02 in ln V), and the shape and atoms relaxed, in the same magnetic order, the pressure changes by +2.00 and −1.81 GPa, which is a bulk modulus of 95.2 GPa. Each 1% of volume changes a by 0.30% and c by 0.40%.", "The integral of the spin density's size, which is 0.18 μB per atom, changes by −8.21% when squeezed and by +7.74% when stretched, so d ln m/d ln V is 3.99.", "The remaining notes are on the crystal's structure and ground state.", "The magnetic order is undecided, since the lowest states are too close to rank with confidence. DFT often gives a metal weak moments that the real one lacks, so this one's may not be real."]}, "run_times": {"this_property": ["r²SCAN relaxation in a fixed cell, 5 runs (10 atoms, 384 k-points, spin-polarised): from 23 s (2 steps) to 38 s (3 steps) on 16 vCPUs (Intel Xeon), summing to 2.5 min."]}}